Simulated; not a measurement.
{"subject": "A step of wet etching: the Si–O bond of Si(CH₃)₂(OH)–OSiH₃, attacked in water by H₃PO₄ with H₃O⁺, with 3 further water molecules", "context": "The cluster is a free molecule that stands for one site of a low-k organosilicate, with no lattice to hold it. The etchant is met in hot phosphoric acid. Clusters and etchants are crossed systematically, so this needn't be a workable etch, and one step's rate isn't a film's etch rate.", "cluster_smiles": "C[Si:1](C)(O)[O:2][SiH3]", "etchant_smiles": "[OH:3]P(O)(O)=O.[OH3+]", "numbered_atoms": "1 is the centre, 2 leaves it, and 3 or an atom like it attacks. Protons on N, O, S and halogens are free to move, so the names are of the starting forms.", "total_charge": 1, "method": {"search": "A learned potential (OrbMol-v2), with a correction for the solvent that we fitted to DFT, searched at random for the complexes, intermediates and saddles, with protons passing directly or by way of the other molecules. It kept only paths on which the named etchant breaks the named bond, though a water may bind the centre too, and which leave the cluster's other bonds whole. So an attack by another of the molecules, on another bond or on a capping group may be faster. Most of that search ran on a quicker network that we taught to copy the potential, which then refined the lowest. All structures are closed shells, so no path by way of radicals, or of the solid's own electrons and holes, was searched.", "structures_and_vibrations": "B3LYP-D4 in PySCF, in a C-PCM continuum of water with SMD's radii (but at least 2 Å for metals), then converged the lowest candidates, followed each saddle downhill to both its ends by relaxations in short steps, and gave the vibrations, by differences of its forces. Its basis is def2-SVP on H to F, and def2-TZVP on heavier atoms without the main groups' f functions, with diffuse functions on N, chalcogens and halogens. Every structure, vibration and energy here is from DFT or beyond. ", "energies": "Final energies are single points by PySCF, in the def2-TZVPD basis with density fitting, in SMD's continuum of water at 25 °C, with SMD18's radii for Br and I and at least 2 Å for each metal. Elements past Kr have def2's scalar-relativistic core potentials, and there is no other relativity, no spin–orbit coupling and no counterpoise correction. The second continuum is C-PCM, with 1.2 times the van der Waals radii (1.32 Å for H, and at least 2.4 Å for metals) and no surface tensions. The values in a vacuum are on the same structures. There most ions with two or more negative charges don't bind their last electrons, which only the basis holds in. CCSD(T) is a composite estimate of its basis limit in a vacuum, with ωB97M-V's solvation energy added: Hartree–Fock in quadruple zeta, MP2's correlation extrapolated from triple and quadruple zeta (both by PySCF), and Psi4's DLPNO-CCSD(T) less its local MP2 in triple zeta, with its normal cut-offs, but for a tight one on pairs and looser ones on triples. The bases are jun-cc-pV(n+d)Z for H, B to F and Al to Cl, cc-pwCVnZ for the d block, and aug-cc-pwCVnZ less its highest diffuse shell for the heavier p block, with core potentials from Cu on. The d block's outer cores and the heavier p block's d shells are correlated, and other cores are frozen. On 14 small reactions of ours, the local approximation was 0.014 eV (0.6% of their mean size) from canonical CCSD(T) on average, and at most 0.04 eV (3%), and bound every complex a little too weakly.", "charges_and_bond_orders": "Charges, Wiberg's bond orders (both in intrinsic atomic orbitals) and frontier levels are ωB97M-V's in SMD. Atoms are numbered by their lines in that point's own structure, and angles are in degrees.", "free_energies": "A free energy adds to each method's energy the zero-point and thermal terms of a rigid rotor and harmonic oscillator, with Grimme's free-rotor entropy for soft modes, at 1 mol/L. Each state is the lowest arrangement that was found for it, with no symmetry number or entropy of conformers, so values are for one bond. Changes of conformer and of hydrogen bonds, the moves of protons away from an intermediate's centre or within the reactants' and products' complexes, and a metal's uptake of water are all taken to be fast.", "barriers_and_rates": "The barrier is the largest rise in free energy along the path, from the separate reactants, their complex, or any intermediate that is reached before that rise's top. B3LYP-D4, with estimated thermal terms, judges which minima off the path are so reached. But where such a minimum seemed deep enough to raise the barrier, and its way in lay within about 30 kJ/mol of that top, ωB97M-V at 25 °C settles it for all methods. Every method's barrier is along the path that is lowest by ωB97M-V, which needn't be its own lowest. Rates are Eyring's, with no tunnelling or recrossing. The continuum is that of pure water at 25 °C at every temperature, which is a rough stand-in for a hot or concentrated bath, and its own entropy is counted in the energy. Bringing molecules together costs a gas's entropy here, so a barrier from the separate reactants probably grows too fast with temperature, by roughly 15 kJ/mol in 100 K, and these rates give no reliable activation energy."}, "known_errors": "These calculations missed their check against measurements, in every method. On 31 measured rates of molecules in water, ωB97M-V's barriers are 13 kJ/mol (17%) off on average, which is over a hundredfold in rate. It orders 49 of 53 clearly different pairs of molecules' rates rightly, but its differences are about as far off as the measured ones are large. Against 19 etch rates of Si, Ge and their compounds, each taken as one site's barrier, it's 27 kJ/mol (30%) off, and orders only 16 of 21 clear pairs rightly, so it doesn't predict selectivities. Its 22 activation energies are 30 kJ/mol (51%) too low on average. No molecule tested an oxidation, fluoride's attack on Si, or any bond of Si or Ge but Si–O, and nothing tested HfO₂, ZrO₂, a low-k film or any III–V compound but AlN. For Si–O bonds, ωB97M-V's barriers are 13 kJ/mol (19%) too high on average for four methylsiloxanes with H₃O⁺ and OH⁻, but 30 (30%) too low against six etch rates of silica. In our own tests, three new searches in place of the one, with an earlier and less thorough way of following them up, moved 102 barriers by 4 kJ/mol (6%) on average, 13 of them by over 10, and by at most 26. Converging and vibrating the structures again in a triple-zeta basis on every atom moved 21 smaller cases' barriers by 1.2 kJ/mol (1.4%) on average, and by at most 4. The forces leave out the grid's response. Adding it, on a finer grid, moved 34 structures' free energies by 0.3 kJ/mol on average (0.4% of a typical barrier), and by at most 3.", "separate_reactants": {"about": "The zero of every level is the cluster alone at 1 mol/L, and the etchant together with its waters at 1 mol/L, each in the continuum. That leaves out the coming together of H₃PO₄ and H₃O⁺ from a dilute bath, whose free energy is +10 kJ/mol by ωB97M-V at 1 mol/L, from three waters round each. The etchant's waters are arranged as in a further search, for forms with fewer hydrogen bonds, whose softer vibrations lower the free energy. ", "cluster": {"centre": "Si2", "centre's_charge": 1.73, "centre's_neighbours": [{"atoms": "Si2–O5", "group": "O(Si), which leaves", "length_ang": 1.656, "bond_order": 0.71, "charge": -1.01, "hydrogen_bonds_accepted": 0}, {"atoms": "Si2–C1", "group": "CH₃", "length_ang": 1.851, "bond_order": 0.82, "charge": -0.93, "angle_from_the_leaving_atom": 110}, {"atoms": "Si2–C3", "group": "CH₃", "length_ang": 1.852, "bond_order": 0.81, "charge": -0.93, "angle_from_the_leaving_atom": 107}, {"atoms": "Si2–O4", "group": "OH", "length_ang": 1.665, "bond_order": 0.75, "charge": -0.91, "hydrogen_bonds_accepted": 0, "angle_from_the_leaving_atom": 109}], "highest_filled_eV": -10.404, "lowest_empty_eV": 0.868}, "etchant_with_its_waters": {"molecules": "H₄PO₄⁺ + 4 H₂O", "highest_filled_eV": -12.009, "imaginary_modes_counted_as_real_per_cm": ["22i"]}}, "mechanism": "direct: no adduct of the new group was found to lie on the path", "lowest_path_found": [{"point": "the reactants' complex", "molecules": "Si₂C₂H₁₀O₂ + H₃PO₄ + H₃O⁺ + 3 H₂O", "free_energy_at_25_C_kJ_per_mol": {"ωB97M-V": 25.9, "PBE0-D3(BJ)": 16.4, "r²SCAN-D4": 20.7, "LC-ωPBE-D3(BJ)": 25.0, "ωB97M-V in C-PCM": 36.7}, "energy_without_thermal_terms_by_ωB97M-V_kJ_per_mol": -60.3, "centre": "Si2", "centre's_charge": 1.72, "centre's_neighbours": [{"atoms": "Si2–O5", "group": "O(Si), which leaves", "length_ang": 1.673, "bond_order": 0.69, "charge": -0.99, "hydrogen_bonds_accepted": 1}, {"atoms": "Si2–C1", "group": "CH₃", "length_ang": 1.85, "bond_order": 0.83, "charge": -0.93, "angle_from_the_leaving_atom": 109}, {"atoms": "Si2–C3", "group": "CH₃", "length_ang": 1.844, "bond_order": 0.84, "charge": -0.92, "angle_from_the_leaving_atom": 109}, {"atoms": "Si2–O4", "group": "OH", "length_ang": 1.667, "bond_order": 0.72, "charge": -0.86, "hydrogen_bonds_accepted": 1, "angle_from_the_leaving_atom": 106}]}, {"point": "saddle 1", "what": "Between the two ends of its descents, Si2–O7 forms, Si2–O5 breaks, H31 moves from O13 to O5 and H33 moves from O14 to O13.", "unstable_mode_per_cm": "597i", "that_mode_mostly_changes": ["O5–H31", "O13–H31"], "free_energy_at_25_C_kJ_per_mol": {"ωB97M-V": 93.7, "PBE0-D3(BJ)": 89.1, "r²SCAN-D4": 89.1, "LC-ωPBE-D3(BJ)": 93.5, "ωB97M-V in C-PCM": 98.9}, "energy_without_thermal_terms_by_ωB97M-V_kJ_per_mol": 6.6, "centre": "Si2", "centre's_charge": 1.64, "centre's_neighbours": [{"atoms": "Si2–O5", "group": "O(Si), which leaves", "length_ang": 1.901, "bond_order": 0.42, "charge": -0.92, "hydrogen_bonds_accepted": 1}, {"atoms": "Si2–C1", "group": "CH₃", "length_ang": 1.863, "bond_order": 0.84, "charge": -0.9, "angle_from_the_leaving_atom": 94}, {"atoms": "Si2–C3", "group": "CH₃", "length_ang": 1.864, "bond_order": 0.83, "charge": -0.9, "angle_from_the_leaving_atom": 93}, {"atoms": "Si2–O4", "group": "OH", "length_ang": 1.708, "bond_order": 0.68, "charge": -0.83, "hydrogen_bonds_accepted": 2, "angle_from_the_leaving_atom": 88}, {"atoms": "Si2–O7", "group": "O(P)", "length_ang": 1.955, "bond_order": 0.38, "charge": -0.96, "hydrogen_bonds_accepted": 0, "angle_from_the_leaving_atom": 173}], "other_changing_bonds": [{"atoms": "O5–H31", "length_ang": 1.218, "bond_order": 0.4}, {"atoms": "O13–H31", "length_ang": 1.201, "bond_order": 0.43}, {"atoms": "O14–H33", "length_ang": 1.576, "bond_order": 0.17}]}, {"point": "the products' complex", "molecules": "SiC₂H₉PO₅ + SiH₄O + H₃O⁺ + 3 H₂O", "free_energy_at_25_C_kJ_per_mol": {"ωB97M-V": 35.9, "PBE0-D3(BJ)": 24.3, "r²SCAN-D4": 27.8, "LC-ωPBE-D3(BJ)": 34.9, "ωB97M-V in C-PCM": 44.6}, "energy_without_thermal_terms_by_ωB97M-V_kJ_per_mol": -56.0, "centre": "Si2", "centre's_charge": 1.72, "centre's_neighbours": [{"atoms": "Si2–O5", "group": "OH(Si), which leaves", "length_ang": 4.137, "bond_order": 0, "charge": -0.88, "hydrogen_bonds_accepted": 1}, {"atoms": "Si2–C1", "group": "CH₃", "length_ang": 1.845, "bond_order": 0.84, "charge": -0.93}, {"atoms": "Si2–C3", "group": "CH₃", "length_ang": 1.841, "bond_order": 0.85, "charge": -0.91}, {"atoms": "Si2–O4", "group": "OH", "length_ang": 1.663, "bond_order": 0.74, "charge": -0.86, "hydrogen_bonds_accepted": 1}, {"atoms": "Si2–O11", "group": "O(P)", "length_ang": 1.687, "bond_order": 0.64, "charge": -0.96, "hydrogen_bonds_accepted": 0}]}], "barrier": {"at_25_C_kJ_per_mol": {"ωB97M-V": 93.7, "PBE0-D3(BJ)": 89.1, "r²SCAN-D4": 89.1, "LC-ωPBE-D3(BJ)": 93.5, "ωB97M-V in C-PCM": 98.9}, "range_over_the_methods_kJ_per_mol": 9.8, "that_range_as_percent_of_ωB97M-V's_barrier": 10, "by_ωB97M-V_it_runs": "from the separate reactants to saddle 1", "its_parts_by_ωB97M-V_kJ_per_mol": {"energy_in_a_vacuum": -0.1, "the_continuum": 6.6, "zero_point_energy": 16.9, "thermal_enthalpy": -9.1, "minus_T_times_entropy": 79.4}, "the_same_rise_by_the_structures'_B3LYP-D4_kJ_per_mol": 92.2}, "rates": [{"celsius": 25, "barrier_by_ωB97M-V_kJ_per_mol": 93.7, "log10_of_the_rate_per_second_with_1_mol_per_L_of_etchant_with_its_parts_together": {"ωB97M-V": -3.6, "PBE0-D3(BJ)": -2.8, "r²SCAN-D4": -2.8, "LC-ωPBE-D3(BJ)": -3.6, "ωB97M-V in C-PCM": -4.5}}, {"celsius": 80, "barrier_by_ωB97M-V_kJ_per_mol": 107.4, "log10_of_the_rate_per_second_with_1_mol_per_L_of_etchant_with_its_parts_together": {"ωB97M-V": -3.0, "PBE0-D3(BJ)": -2.3, "r²SCAN-D4": -2.3, "LC-ωPBE-D3(BJ)": -3.0, "ωB97M-V in C-PCM": -3.8}}, {"celsius": 160, "barrier_by_ωB97M-V_kJ_per_mol": 127.2, "log10_of_the_rate_per_second_with_1_mol_per_L_of_etchant_with_its_parts_together": {"ωB97M-V": -2.4, "PBE0-D3(BJ)": -1.8, "r²SCAN-D4": -1.8, "LC-ωPBE-D3(BJ)": -2.4, "ωB97M-V in C-PCM": -3.0}}], "net_reaction": {"about": "That bond's reaction with the neutral reagent, between separate molecules in the continuum with no explicit water, each at 1 mol/L but for water, which is pure. Against eight measured equilibria, ωB97M-V's net reactions are 28 kJ/mol (109%) too favourable for the four in which HF replaces a borate's OH, and 6 (47%) off on average for the rest.", "smiles": "C[Si](C)(O)O[SiH3] + O=P(O)(O)O >> C[Si](C)(O)OP(=O)(O)O + O[SiH3]", "free_energy_at_25_C_kJ_per_mol": {"ωB97M-V": 4.8, "PBE0-D3(BJ)": 3.6, "r²SCAN-D4": 5.1, "LC-ωPBE-D3(BJ)": 3.9, "CCSD(T)": 5.8, "ωB97M-V in C-PCM": 4.5}, "energy_without_thermal_terms_by_ωB97M-V_kJ_per_mol": -1.6}, "other_saddles_or_held_points": {"about": "These are the structures' own B3LYP-D4 energies, with no thermal terms, above the reactants' complex. None is on the paths above.", "list": [{"between": ["the reactants' complex", "an adduct"], "is_a_saddle": true, "energy_kJ_per_mol": 74.4, "changing_bonds_ang": ["Si–O 2.28"]}, {"between": ["the products' complex", "an adduct"], "is_a_saddle": true, "energy_kJ_per_mol": 99.0, "changing_bonds_ang": ["Si–O 1.90", "O–H 1.04", "O–H 1.25", "O–H 1.18", "O–H 1.47"]}, {"between": ["an adduct", "an adduct"], "is_a_saddle": true, "energy_kJ_per_mol": 100.7, "changing_bonds_ang": ["O–H 1.20", "O–H 1.21"]}, {"between": ["the products' complex", "an adduct"], "is_a_saddle": true, "energy_kJ_per_mol": 102.3, "changing_bonds_ang": ["Si–O 1.97", "O–H 1.23", "O–H 1.19"]}, {"between": ["the reactants' complex", "an adduct"], "is_a_saddle": true, "energy_kJ_per_mol": 102.7, "changing_bonds_ang": ["Si–O 2.19"]}]}, "starts_in_the_search": 9246, "series": ["Si–OSiH₃, with OH or CH₃ on the centre, in which what changes is the number of CH₃ groups on the centre", "Si(CH₃)₂(OH)–OSiH₃ with each etchant"], "structures_ang": {"the separate cluster": ["C 1.816 -0.367 -0.385", "Si -0.008 -0.113 -0.574", "C -0.929 -1.588 -1.212", "O -0.174 1.186 -1.602", "O -0.674 0.280 0.891", "Si -0.570 1.307 2.169", "H 2.277 -0.633 -1.350", "H 2.020 -1.183 0.328", "H 2.305 0.546 -0.009", "H -0.834 -2.437 -0.515", "H -0.529 -1.900 -2.190", "H -2.001 -1.363 -1.333", "H -1.065 1.419 -1.903", "H 0.836 1.416 2.635", "H -1.414 0.773 3.263", "H -1.056 2.657 1.786"], "the reactants' complex": ["C -0.682 -2.005 -2.944", "Si -0.495 -1.322 -1.235", "C 0.095 -2.522 0.036", "O 0.586 -0.053 -1.225", "O -1.964 -0.687 -0.748", "Si -3.429 -0.311 -1.438", "O 1.676 2.525 1.436", "P 2.028 1.115 1.788", "O 2.431 0.241 0.549", "O 3.256 1.068 2.739", "O 0.870 0.371 2.553", "O -0.622 2.949 0.461", "O -0.388 2.358 -2.079", "O 4.217 -1.218 3.420", "O -1.559 0.782 1.555", "H -1.005 -1.223 -3.652", "H 0.281 -2.408 -3.299", "H -1.423 -2.820 -2.966", "H 1.107 -2.881 -0.212", "H -0.577 -3.394 0.083", "H 0.129 -2.054 1.031", "H 0.302 0.807 -1.621", "H -4.011 -1.514 -2.076", "H -3.242 0.753 -2.454", "H -4.307 0.172 -0.350", "H -2.312 0.787 2.168", "H 1.709 0.134 -0.160", "H 3.619 0.147 2.996", "H -1.120 2.167 0.870", "H 0.340 2.845 0.834", "H -1.222 2.294 -2.576", "H 4.365 -1.788 2.648", "H 0.175 2.964 -2.588", "H -0.571 2.776 -0.535", "H 3.594 -1.713 3.979", "H -0.059 0.492 2.192", "H -1.789 0.167 0.820"], "saddle 1": ["C -1.495 -2.163 0.729", "Si -0.455 -0.813 -0.024", "C 0.798 -1.162 -1.359", "O -0.534 0.756 0.646", "O -1.793 -0.271 -1.262", "Si -3.434 -0.569 -1.350", "O 0.909 -1.142 1.337", "P 2.197 -0.707 1.972", "O 1.932 -0.021 3.342", "O 3.185 -1.898 2.240", "O 3.085 0.191 1.064", "O 1.732 2.196 0.156", "O -0.993 1.187 -3.018", "O 1.260 2.387 -2.555", "O -0.309 1.168 3.340", "H -0.863 -2.904 1.237", "H -2.183 -1.739 1.479", "H -2.097 -2.692 -0.025", "H 1.371 -2.065 -1.102", "H 1.514 -0.329 -1.429", "H 0.336 -1.302 -2.345", "H -1.250 1.291 0.268", "H -4.055 -0.351 -0.024", "H -3.689 -1.957 -1.798", "H -3.985 0.385 -2.340", "H -0.527 1.043 2.382", "H 1.012 0.457 3.416", "H 2.862 -2.591 2.843", "H 0.842 1.833 0.395", "H 1.835 3.023 0.654", "H -1.362 0.456 -2.140", "H -0.866 0.661 -3.826", "H -0.096 1.626 -2.813", "H 1.988 1.947 -3.020", "H 1.504 2.350 -1.599", "H -1.001 0.695 3.830", "H 2.626 1.027 0.698"], "the products' complex": ["C -0.379 2.818 1.399", "Si -0.016 1.740 -0.054", "C 0.106 2.571 -1.692", "O 1.380 0.875 0.209", "O -0.245 -1.623 -2.451", "Si -0.844 -0.926 -3.838", "O -1.594 -1.886 -0.168", "P -1.955 -0.594 0.486", "O -1.678 -0.513 2.006", "O -3.508 -0.361 0.310", "O -1.264 0.617 -0.218", "O 0.447 -1.400 2.935", "O 0.776 -2.978 0.704", "O 2.275 0.661 2.729", "O 1.847 -1.357 -0.989", "H -1.333 3.349 1.252", "H -0.453 2.222 2.322", "H 0.418 3.567 1.530", "H -0.862 3.007 -1.984", "H 0.415 1.857 -2.471", "H 0.854 3.379 -1.653", "H 1.736 0.815 1.136", "H -1.583 -1.930 -4.642", "H -1.751 0.196 -3.502", "H 0.331 -0.438 -4.593", "H -0.844 -1.761 -1.665", "H 1.563 -2.056 -0.299", "H -3.856 0.468 0.684", "H 0.722 -2.055 2.252", "H 1.132 -0.691 2.916", "H -0.754 -0.880 2.398", "H 0.905 -3.937 0.638", "H -0.147 -2.788 0.408", "H 3.217 0.455 2.839", "H 2.113 1.441 3.285", "H 1.719 -0.451 -0.530", "H 1.109 -1.415 -1.690"]}, "run_times": ["search by a learned potential (OrbMol-v2) plus a model of solvation (37 atoms): 1,210 s on 32 vCPUs (AMD EPYC).", "convergence of saddles, with the descents to their ends, by B3LYP-D4 in C-PCM water, in PySCF, 8 runs (37 atoms): 847 to 4,604 s each on 16 vCPUs (AMD EPYC, Intel Xeon).", "relaxation of the lowest candidates by B3LYP-D4 in C-PCM water, in PySCF, 4 runs (37 atoms): 160 to 762 s each on 16 vCPUs (AMD EPYC, Intel Xeon).", "vibrations by B3LYP-D4 in C-PCM water, in PySCF, 3 runs (37 atoms): 2,145 to 2,969 s each on 32 vCPUs (AMD EPYC, Intel Xeon).", "def2-TZVPD single points in PySCF, in four functionals in SMD water, and in ωB97M-V also in C-PCM and a vacuum, 10 runs (37 atoms): 1,052 to 2,691 s each on 8 vCPUs (AMD EPYC, Intel Xeon).", "search by a learned potential (OrbMol-v2) plus a model of solvation, 4 runs (16 to 21 atoms): 130 to 1,065 s each on 16 vCPUs (AMD EPYC, Intel Xeon).", "relaxation of the lowest candidates by B3LYP-D4 in C-PCM water, in PySCF, 3 runs (6 to 16 atoms): 17 to 162 s each on 4 vCPUs (AMD EPYC).", "vibrations by B3LYP-D4 in C-PCM water, in PySCF, 4 runs (16 to 21 atoms): 156 to 357 s each on 16 vCPUs (AMD EPYC, Intel Xeon).", "relaxation of the lowest candidates by B3LYP-D4 in C-PCM water, in PySCF, 3 runs (18 to 21 atoms): 169 to 338 s each on 8 vCPUs (AMD EPYC).", "def2-TZVPD single points in PySCF, in four functionals in SMD water, and in ωB97M-V also in C-PCM and a vacuum, 6 runs (6 to 21 atoms): 39 to 501 s each on 4 vCPUs (AMD EPYC, Intel Xeon).", "search by a learned potential (OrbMol-v2) plus a model of solvation, 2 runs (6 to 8 atoms): 18 to 161 s each on 4 vCPUs (AMD EPYC).", "vibrations by B3LYP-D4 in C-PCM water, in PySCF, 2 runs (6 to 8 atoms): 21 to 79 s each on 4 vCPUs (AMD EPYC)."]}